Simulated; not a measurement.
{"title": "H₂O breaking the Si–O back bond of (*O)₂Si(OH)₂, with a second H₂O as the proton's relay, on α-quartz SiO₂(0001) with 9.7 geminal silanols per nm²", "sort": "cleavage of a back bond", "process": "chemical etching, by neutral molecules or atoms in a vacuum, with no ions, light or solvent", "equation": "(*O)₂Si(OH)₂ + H₂O(g) + H₂O(g) → (*O)Si(OH)₃ + *OH + H₂O(g)", "notation": "A star marks an atom that is bound to the rest of the solid, a dot a dangling bond, and (g) one molecule or atom in the gas.", "surface": "α-quartz SiO₂(0001) with 9.7 geminal silanols per nm².", "molecules": ["H₂O, water"], "series": [{"series": "A molecule breaks one of a surface atom's bonds (the proton's relay: H₂O; the surface: α-quartz SiO₂(0001) with 9.7 geminal silanols per nm²; the site: 1; the bond: to *O (a back bond); the atom's end groups: (OH)₂; the atom's bonds to the solid: 2)", "what_changes": "the etchant", "here": "H₂O"}, {"series": "A molecule breaks one of a surface atom's bonds (the etchant: H₂O; the surface: α-quartz SiO₂(0001) with 9.7 geminal silanols per nm²; the site: 1; the bond: to *O (a back bond); the atom's end groups: (OH)₂; the atom's bonds to the solid: 2)", "what_changes": "the proton's relay", "here": "H₂O"}, {"series": "A molecule breaks one of a surface atom's bonds (the etchant: H₂O; the proton's relay: H₂O; the surface: α-quartz SiO₂(0001) with 9.7 geminal silanols per nm²; the site: 1; the bond: to *O (a back bond); the atom's bonds to the solid: 2)", "what_changes": "the atom's end groups", "here": "(OH)₂"}, {"series": "A molecule breaks one of a surface atom's bonds (the etchant: H₂O; the proton's relay: H₂O; the atom's end groups: (OH)₂; the atom's bonds to the solid: 2; the kind of bond: one to the solid)", "what_changes": "the surface and its site", "here": "α-quartz SiO₂(0001) with 9.7 geminal silanols per nm²; site 1; (*O)₂Si(OH)₂; bond to *O (a back bond)"}, {"series": "A molecule breaks one of a surface atom's bonds (the etchant: H₂O; the proton's relay: H₂O; the surface: α-quartz SiO₂(0001) with 9.7 geminal silanols per nm²; the site: 1; the atom's end groups at first: (OH)₂; the kind of bond: one to the solid; the earlier steps' gas: H₂O)", "what_changes": "the number of earlier steps on that atom", "here": "0, (*O)₂Si(OH)₂, bond to *O (a back bond)"}], "method": {"slab": "The slab was cut from the bulk crystal, with five planes of Si. Its lowest layers are held at the bulk's places, and their cut bonds are capped with OH. Its top was annealed with the learned potential PET-MAD-S 1.6, and r²SCAN+rVV10 then chose among several forms. For this record DFT relaxed all but the 56 held atoms of the slab's 147 (Si₃₅H₂₈O₈₄), in a periodic cell of 12.88 by 12.88 Å at 120° (1.44 nm²) that is 25 Å high. The cell's sides and the held atoms' places were set beforehand, with our DFT code, another plane-wave PAW code.", "dft": "Plane-wave PAW DFT in VASP 6.6.1, with a cutoff of 500 eV, the Γ point alone, Gaussian smearing of 0.01 eV and a dipole correction. Each gas is one molecule in a box, at the same cutoff. The PAW datasets are VASP's H_GW, O_GW_new and Si, whose projectors are applied in real space on slabs. Structures were converged on r²SCAN+rVV10's own forces, to 0.03 eV/Å unless a doubt says otherwise, by our optimiser, in which a learned potential only chooses the next point. Each energy is then a single point from a fresh start, with its total moment held at a whole number. Where a closed shell on a slab had orbitals that polarise easily, or a narrow gap, a start with opposed moments was tried too, and a triplet if that won, if the gap was narrow or, in r²SCAN+rVV10, if one atom had filled and empty levels close together. A molecule with a small gap was tried at other total moments. Other methods began from r²SCAN+rVV10's moments, and on a slab kept an open shell's total. The lowest state is given, and that search can miss a lower one. The values in HSE06-D3(BJ), rev-vdW-DF2 and RPBE are such single points on r²SCAN+rVV10's structures, and not those methods' own minima or saddles. RPBE has no dispersion term, so can put a state that dispersion binds, as it does a large adsorbed molecule, far too high. Short launches in RPBE start each run, seed its spins, and print the charges of r²SCAN+rVV10's orbitals, which they then hold still. Their energies and forces, of which VASP can warn, aren't used. HSE06's exact exchange is on VASP's coarser grid (PRECFOCK = Fast), which by an estimate puts about 1% of such cases off by 0.02 to 0.05 eV, or over 10% of a small value.", "search": "Paths were searched with the potential PET-MAD (PET-MAD-S 1.6, learned from r²SCAN without spin), with D3(BJ) added. From 2 choices of reacting atoms it relaxed 179 poses with the bonds half made, tried to climb from 29 of them to saddles, and drove the bonds from 16 other starts, and found 31 paths, repeats included. 8 of the lowest paths were then tried in DFT. The record gives one that runs downhill from the gas if there is one, and otherwise the lowest, preferring those without side reactions. Each saddle has a negative curvature in DFT, and was followed down on both sides. A lower path, or another reaction altogether, may exist. Any barrier between the gas and the path's start wasn't searched for in DFT. Beside those counts, a second search from 37 new starts, with another learned potential, offered DFT two further paths. The path that is given came from it. The lowest product was also sought by a second search, from new starts. Adsorbed forms were then sought again, by 236 relaxations on PET-MAD, this time also keeping those in which a proton passes to a base. DFT relaxed none of the new forms.", "clusters": "A value “on a cluster” is the slab's in HSE06-D3(BJ), plus the named method's less HSE06-D3(BJ)'s on H10O6Si2, which is cut from each structure around the reacting atoms, with H on its 4 cut bonds. A gas is its own cluster. Those runs are PySCF's, all-electron and scalar-relativistic (X2C), with density fitting and no counterpoise correction. The functionals are in x2c-TZVPPall with added diffuse functions, and the VV10 and rVV10 terms are evaluated on densities that were converged without them. CCSD(T) is on restricted Hartree–Fock orbitals in x2c-TZVPPall, with a frozen core, and without the empty natural orbitals that MP2 and HSE06 hardly fill. MP2 adds those orbitals and the step to x2c-QZVPPall with diffuse functions, without extrapolating. Whatever the cluster leaves out, such as most of a molecule's binding by dispersion, stays the hybrid's. As a test of the cut, the change from r²SCAN+rVV10 to HSE06-D3(BJ) in the barrier differs by 0.02 eV between cluster and slab, or 1% of that value. In six steps of deposition, ωB97M-V's values on a cluster lay a mean 0.07 eV (6%) from its values on the whole slab in our DFT code, mostly binding more, and 0.19 eV (25%) for one adsorption.", "zero_point_terms": "They are harmonic, from the vibrations of 14 atoms at and around the reacting bonds, with all the others held. DFT's are from central differences of 0.03 Å, which soften the turning of an X–H, so that a free H₂'s or HF's reads up to about 200i cm⁻¹. "}, "known_errors": ["Where 17 saddles from the same search were set against experiments, mostly for small molecules on silicon and metals, r²SCAN+rVV10's energy from the gas was off by 0.38 eV on average (70% of their mean size), and too low in 16. Against seven measured activation energies of eliminations from silanes, halodisilanes and germanes in the gas, r²SCAN+rVV10 with zero-point terms was off by 0.18 eV on average (8%), and missed our mark on the changes between like reactions (0.28 eV off, or about 100% of their mean size). On those molecules ωB97M-V (7%) and CCSD(T) (5%) met our marks. The highest step of one atom's removal didn't predict the measured activation energies of eight whole etches of Si and SiO₂, and missed our mark. Three of those, all by halogens or their atoms, had a stage for which no path to a stable product was found, and the other five were off by 0.8 eV on average (about 80%). These checks, and any counts of repeated searches, are from calculations in our DFT code, another code. The quickest 26 of 28 steps that were searched afresh in both codes had the same sort of outcome, though in one a search found only a part of the path. Their r²SCAN+rVV10 barriers and other energies differed by a mean 0.018 eV (under 2%), and by at most 0.05 eV but for two reaction energies (0.13 and 0.28 eV), whose searches probably found different products. The other 2 weren't compared.", "In a random 44 steps with a whole barrier, a harder search from another seed moved that by a mean 0.04 eV (3%), and lowered no highest saddle by over 0.05 eV, but in two it found only a barrier 0.3 or 0.5 eV (5 or 48%) higher. Of eight with a partial or stray path, it lowered one by 1.05 eV (75% of those barriers' mean). Of 11 with no barrier, it gave a saddle in one. ", "Energies are electronic ones, extrapolated to no smearing, with no zero-point, thermal or entropy terms and no spin–orbit coupling. They hold for this slab and coverage, and the slab's size wasn't varied for this case.", "A lower adsorbed form may still lie nearby. "], "reacting_bonds": {"mechanism_searched": "The reacting Si atom gains OH, and the O atom from which it parts gains H. The proton goes by way of a second H₂O, which takes it and gives up one of its own.", "site_and_mechanism": "by a relay", "bonds_to_form": ["Si85–O148", "O151–H149", "O78–H152"], "bonds_to_break": ["O148–H149", "O151–H152", "Si85–O78"]}, "outcome": "Two saddles were found on the path.", "values": [{"quantity": "barrier", "definition": "The energy of saddle 2 less that of the adsorbed complex. It's the path's largest rise from a minimum to a later saddle. The path itself starts 0.11 eV above the latter, and no barrier between those two was calculated.", "eV": {"r²SCAN+rVV10": 1.96, "CCSD(T) on a cluster": 2.12, "HSE06-D3(BJ)": 2.11, "rev-vdW-DF2": 2.01, "RPBE": 2.42, "ωB97M-V on a cluster": 2.04}, "agreement": "The slab's 3 methods with dispersion span 0.15 eV, or 8% of r²SCAN+rVV10's value.", "zero_point_term_to_add_eV": {"r²SCAN+rVV10": 0.0}}, {"quantity": "saddle's energy from the gas", "definition": "The energy of saddle 2 less that of the reactants apart. It's negative where the saddle lies below the gas's level.", "eV": {"r²SCAN+rVV10": 0.8, "CCSD(T) on a cluster": 1.09, "HSE06-D3(BJ)": 1.03, "rev-vdW-DF2": 0.93, "RPBE": 2.01, "ωB97M-V on a cluster": 0.98}, "agreement": "The slab's 3 methods with dispersion agree on the sign, and span 0.23 eV, or 29% of r²SCAN+rVV10's value. RPBE, without dispersion, has the same sign as r²SCAN+rVV10.", "zero_point_term_to_add_eV": {"r²SCAN+rVV10": 0.23}}, {"quantity": "reverse barrier", "definition": "The energy of saddle 2 less that of the path's end. It's the largest such rise on the way back from the path's end.", "eV": {"r²SCAN+rVV10": 0.66, "CCSD(T) on a cluster": 0.69, "HSE06-D3(BJ)": 0.68, "rev-vdW-DF2": 0.57, "RPBE": 0.79, "ωB97M-V on a cluster": 0.65}, "agreement": "The slab's 3 methods with dispersion span 0.11 eV, or 17% of r²SCAN+rVV10's value.", "zero_point_term_to_add_eV": {"r²SCAN+rVV10": 0.03}}, {"quantity": "adsorption energy", "definition": "The energy of the adsorbed complex less that of the reactants apart. It's negative where the gas binds, before it reacts. Only places near the reacting sites were searched.", "eV": {"r²SCAN+rVV10": -1.16, "CCSD(T) on a cluster": -1.03, "HSE06-D3(BJ)": -1.09, "rev-vdW-DF2": -1.08, "RPBE": -0.42, "ωB97M-V on a cluster": -1.05}, "agreement": "The slab's 3 methods with dispersion agree on the sign, and span 0.08 eV, or 7% of r²SCAN+rVV10's value. RPBE, without dispersion, has the same sign as r²SCAN+rVV10.", "zero_point_term_to_add_eV": {"r²SCAN+rVV10": 0.23}}, {"quantity": "reaction energy", "definition": "The energy of the products apart less that of the reactants apart. It's negative where the step releases energy. The surface after was relaxed from this path's end, and may not be in its lowest form.", "eV": {"r²SCAN+rVV10": 0.81, "CCSD(T) on a cluster": 0.96, "HSE06-D3(BJ)": 0.94, "rev-vdW-DF2": 0.94, "RPBE": 1.34, "ωB97M-V on a cluster": 0.93}, "agreement": "The slab's 3 methods with dispersion agree on the sign, and span 0.13 eV, or 16% of r²SCAN+rVV10's value. RPBE, without dispersion, has the same sign as r²SCAN+rVV10.", "zero_point_term_to_add_eV": {"r²SCAN+rVV10": 0.08}}, {"quantity": "reaction energy to the lowest product found", "definition": "The same equation's energy, to the lowest product of a separate search over sites and conformers, which a learned potential proposed and DFT relaxed. No path to that product was calculated. This case's series take this value. Its route or site: by a relay. In it O77 is bonded to H152 and Si70; Si85 is bonded to O140, O148, O120 and O78; O148 is bonded to H150 and Si85; H152 is bonded to O77.", "eV": {"r²SCAN+rVV10": 0.04, "HSE06-D3(BJ)": 0.19, "rev-vdW-DF2": 0.15, "RPBE": 0.5}, "agreement": "The slab's 3 methods with dispersion agree on the sign, and span 0.15 eV. RPBE, without dispersion, has the same sign as r²SCAN+rVV10."}, {"quantity": "reaction energy before anything leaves", "definition": "The energy of the path's end less that of the reactants apart.", "eV": {"r²SCAN+rVV10": 0.14, "CCSD(T) on a cluster": 0.4, "HSE06-D3(BJ)": 0.35, "rev-vdW-DF2": 0.36, "RPBE": 1.21, "ωB97M-V on a cluster": 0.34}, "agreement": "The slab's 3 methods with dispersion agree on the sign, and span 0.22 eV, or 157% of r²SCAN+rVV10's value. RPBE, without dispersion, has the same sign as r²SCAN+rVV10.", "zero_point_term_to_add_eV": {"r²SCAN+rVV10": 0.2}}, {"quantity": "desorption energy of what leaves", "definition": "The energy of the products apart less that of the path's end. It includes the surface's relaxation afterwards, and no barrier to it was searched for. In r²SCAN+rVV10 its surface after the step lies 0.77 eV above the lowest product found, so a better way to the gas may need up to that much less.", "eV": {"r²SCAN+rVV10": 0.66, "CCSD(T) on a cluster": 0.56, "HSE06-D3(BJ)": 0.59, "rev-vdW-DF2": 0.58, "RPBE": 0.13, "ωB97M-V on a cluster": 0.59}, "agreement": "The slab's 3 methods with dispersion agree on the sign, and span 0.08 eV, or 12% of r²SCAN+rVV10's value. RPBE, without dispersion, has the same sign as r²SCAN+rVV10.", "zero_point_term_to_add_eV": {"r²SCAN+rVV10": -0.12}}], "rate_constants": {"about": "log₁₀ of rates in s⁻¹ over one saddle at one site, by harmonic transition-state theory. Each takes its method's energies, and r²SCAN+rVV10's quantum vibrations of the atoms that the zero-point terms cover, with those under 50 cm⁻¹ raised to that. The spread is that of the methods with dispersion. It isn't the whole error, since tunnelling, other paths, anharmonic motion and the other atoms' entropy are left out. None is given where a barrier is too low for the theory, or from a molecule that the method binds by under 3kT. They haven't been checked against measurements, and aren't rates of growth or etching.", "tables": [{"of": "From the adsorbed complex over saddle 2. The molecule can desorb instead, so this doesn't rank gases by how readily they react.", "rates": [{"celsius": 25, "log10_per_second": {"r²SCAN+rVV10": -21.4, "CCSD(T) on a cluster": -24.1, "HSE06-D3(BJ)": -23.9, "rev-vdW-DF2": -22.1, "RPBE": -29.1, "ωB97M-V on a cluster": -22.6}, "spread_in_decades": 2.7}, {"celsius": 250, "log10_per_second": {"r²SCAN+rVV10": -7.2, "CCSD(T) on a cluster": -8.8, "HSE06-D3(BJ)": -8.7, "rev-vdW-DF2": -7.7, "RPBE": -11.6, "ωB97M-V on a cluster": -7.9}, "spread_in_decades": 1.6}, {"celsius": 600, "log10_per_second": {"r²SCAN+rVV10": 0.3, "CCSD(T) on a cluster": -0.6, "HSE06-D3(BJ)": -0.5, "rev-vdW-DF2": 0.1, "RPBE": null, "ωB97M-V on a cluster": -0.1}, "spread_in_decades": 0.9}]}, {"of": "Backwards from the path's end over saddle 2. The molecule can desorb instead, so this doesn't rank gases by how readily they react.", "rates": [{"celsius": 25, "log10_per_second": {"r²SCAN+rVV10": 0.1, "CCSD(T) on a cluster": -0.4, "HSE06-D3(BJ)": -0.2, "rev-vdW-DF2": 1.7, "RPBE": null, "ωB97M-V on a cluster": 0.3}, "spread_in_decades": 2.1}, {"celsius": 250, "log10_per_second": {"r²SCAN+rVV10": 4.9, "CCSD(T) on a cluster": 4.6, "HSE06-D3(BJ)": 4.7, "rev-vdW-DF2": 5.7, "RPBE": null, "ωB97M-V on a cluster": 5.0}, "spread_in_decades": 1.1}, {"celsius": 600, "log10_per_second": {"r²SCAN+rVV10": 7.3, "CCSD(T) on a cluster": 7.2, "HSE06-D3(BJ)": 7.2, "rev-vdW-DF2": 7.9, "RPBE": null, "ωB97M-V on a cluster": 7.4}, "spread_in_decades": 0.7}]}]}, "states": {"about": "All of these are r²SCAN+rVV10's, unless a key names another method. An atom's number is its place in the cell, and a bonded neighbour is any atom within about 1.3 times the sum of the covalent radii, which at a saddle can be a mere contact. Energies count from the surface before the step, with any arriving gas far away. An imaginary wavenumber is from DFT's curvature along a direction that the optimiser's model gave, so its size is roughly a lower limit. Stiff vibrations are the harmonic ones above 1300 cm⁻¹, of the atoms around the reacting bonds alone. A slab's gap and edges are those of the whole thin slab at its k-points, surface states and underside included, so they aren't the material's own. Where a molecule has no bound empty level, its LUMO is a state of its box. The dipole is the whole cell's, and is positive where its positive end is on top. Bader's charges are from VASP's smooth valence density, in basins that critic2 found, and in tests lay up to 0.23 e from those of our DFT code (about 6% of Si's, and 10% of H's). ", "in_order": [{"state": "the surface before the step", "is": "a minimum", "lengths_Å": {"Si85–O78": 1.62}, "stiff_vibrations_per_cm": [3426, 3574], "bonded_neighbours_Å": {"O78": "Si66 1.62, Si85 1.62", "Si85": "O140 1.62, O78 1.62, O77 1.62, O120 1.64"}, "bader_charges_e": {"O78": -1.63, "Si85": 3.24}, "gap_eV": {"r²SCAN+rVV10": 6.46, "HSE06-D3(BJ)": 7.64}, "band_edges_from_the_vacuum_eV": {"r²SCAN+rVV10": {"highest_filled": -8.38, "lowest_empty": -1.92}, "HSE06-D3(BJ)": {"highest_filled": -9.3, "lowest_empty": -1.66}}, "dipole_e_Å": -0.07, "angles_deg": {"Si85–O78–Si66": 138}}, {"state": "the first arriving gas", "is": "a molecule of H₂O", "lengths_Å": {"O148–H149": 0.96}, "stiff_vibrations_per_cm": [1629, 3778, 3882], "bonded_neighbours_Å": {"O148": "H149 0.96, H150 0.96", "H149": "O148 0.96"}, "bader_charges_e": {"O148": -1.25, "H149": 0.62}, "homo_lumo_gap_eV": {"r²SCAN+rVV10": 7.19, "HSE06-D3(BJ)": 7.95}}, {"state": "the second arriving gas", "is": "a molecule of H₂O", "lengths_Å": {"O151–H152": 0.96}, "stiff_vibrations_per_cm": [1629, 3778, 3882], "bonded_neighbours_Å": {"O151": "H152 0.96, H153 0.96", "H152": "O151 0.96"}, "bader_charges_e": {"O151": -1.25, "H152": 0.62}, "homo_lumo_gap_eV": {"r²SCAN+rVV10": 7.19, "HSE06-D3(BJ)": 7.95}}, {"state": "the adsorbed complex", "is": "a minimum off the path, the lowest that was found with the gas whole, which may lie at another site", "energy_eV": -1.16, "lengths_Å": {"O151–H149": 2.01, "O148–H149": 0.97, "O151–H152": 0.96, "O148–H133": 1.57, "O151–H127": 1.72}, "stiff_vibrations_per_cm": [1636, 1677, 3037, 3294, 3391, 3531, 3627, 3818], "bonded_neighbours_Å": {"H127": "O120 0.99", "H133": "O126 1.01", "O148": "H149 0.97, H150 0.98", "H149": "O148 0.97", "O151": "H152 0.96, H153 0.99", "H152": "O151 0.96"}, "bader_charges_e": {"H127": 0.69, "H133": 0.71, "O148": -1.31, "H149": 0.67, "O151": -1.29, "H152": 0.64, "sum over the atoms from the gas": 0.05}, "gap_eV": {"r²SCAN+rVV10": 6.35, "HSE06-D3(BJ)": 7.54}, "dipole_e_Å": 0.2}, {"state": "the path's start", "is": "a minimum", "energy_eV": -1.05, "lengths_Å": {"Si85–O148": 3.7, "O151–H149": 2.07, "O78–H152": 2.0, "O148–H149": 0.97, "O151–H152": 0.97, "Si85–O78": 1.63}}, {"state": "saddle 1", "is": "a saddle", "energy_eV": 0.6, "lengths_Å": {"Si85–O148": 1.86, "O151–H149": 1.01, "O78–H152": 1.15, "O148–H149": 1.62, "O151–H152": 1.29, "Si85–O78": 1.77}, "angles_deg": {"H149–O148–Si85": 103, "O78–Si85–O148": 82, "O148–H149–O151": 140, "H152–O151–H149": 87, "O151–H152–O78": 167, "Si85–O78–H152": 104}, "imaginary_wavenumber_per_cm": 268, "stiff_vibrations_per_cm": [1438, 1584, 1706, 2982, 3259, 3520, 3744, 3794], "bonded_neighbours_Å": {"O78": "H152 1.15, Si66 1.67, Si85 1.77", "Si85": "O140 1.64, O120 1.66, O77 1.72, O78 1.77, O148 1.86", "O148": "H150 0.96, Si85 1.86", "H149": "O151 1.01", "O151": "H153 0.99, H149 1.01", "H152": "O78 1.15"}, "bader_charges_e": {"O78": -1.55, "Si85": 3.23, "O148": -1.39, "H149": 0.69, "O151": -1.33, "H152": 0.65}, "gap_eV": {"r²SCAN+rVV10": 5.96, "HSE06-D3(BJ)": 7.09}, "dipole_e_Å": 0.29}, {"state": "intermediate 1", "is": "a minimum", "energy_eV": 0.59, "lengths_Å": {"Si85–O148": 1.83, "O151–H149": 0.99, "O78–H152": 1.06, "O148–H149": 1.74, "O151–H152": 1.46, "Si85–O78": 1.8}}, {"state": "saddle 2", "is": "a saddle", "energy_eV": 0.8, "lengths_Å": {"Si85–O148": 1.76, "O151–H149": 0.97, "O78–H152": 1.01, "O148–H149": 2.21, "O151–H152": 1.63, "Si85–O78": 1.94}, "angles_deg": {"H149–O148–Si85": 102, "O78–Si85–O148": 77, "O148–H149–O151": 117, "H152–O151–H149": 95, "O151–H152–O78": 165, "Si85–O78–H152": 101}, "stiff_vibrations_per_cm": [1463, 1619, 2832, 3256, 3507, 3700, 3739, 3790], "bonded_neighbours_Å": {"O78": "H152 1.01, Si66 1.68, Si85 1.94", "Si85": "O140 1.65, O120 1.66, O77 1.69, O148 1.76, O78 1.94", "O148": "H150 0.96, Si85 1.76", "H149": "O151 0.97", "O151": "H149 0.97, H153 0.99", "H152": "O78 1.01"}, "bader_charges_e": {"O78": -1.53, "Si85": 3.23, "O148": -1.41, "H149": 0.67, "O151": -1.33, "H152": 0.68}, "gap_eV": {"r²SCAN+rVV10": 5.76, "HSE06-D3(BJ)": 6.91}, "dipole_e_Å": 0.26}, {"state": "the path's end", "is": "a minimum", "energy_eV": 0.14, "lengths_Å": {"Si85–O148": 1.65, "O151–H149": 0.96, "O78–H152": 0.98, "O148–H149": 3.14, "O151–H152": 1.81, "Si85–O78": 2.87}, "stiff_vibrations_per_cm": [1618, 3316, 3465, 3496, 3762, 3774, 3813], "bonded_neighbours_Å": {"O78": "H152 0.98, Si66 1.62", "Si85": "O140 1.63, O77 1.63, O120 1.64, O148 1.65", "O148": "H150 0.97, Si85 1.65", "H149": "O151 0.96", "O151": "H149 0.96, H153 0.99", "H152": "O78 0.98"}, "bader_charges_e": {"O78": -1.5, "Si85": 3.22, "O148": -1.44, "H149": 0.65, "O151": -1.31, "H152": 0.68}, "gap_eV": {"r²SCAN+rVV10": 6.36, "HSE06-D3(BJ)": 7.52}, "dipole_e_Å": 0.27}, {"state": "the surface after the step", "is": "a minimum", "lengths_Å": {"Si85–O148": 1.65, "O78–H152": 0.97, "Si85–O78": 2.95}, "stiff_vibrations_per_cm": [3534, 3672, 3751, 3776], "bonded_neighbours_Å": {"O78": "H152 0.97, Si66 1.63", "Si85": "O140 1.63, O77 1.64, O120 1.64, O148 1.65", "O148": "H150 0.97, Si85 1.65", "H152": "O78 0.97"}, "bader_charges_e": {"O78": -1.47, "Si85": 3.22, "O148": -1.44, "H152": 0.66}, "gap_eV": {"r²SCAN+rVV10": 6.36, "HSE06-D3(BJ)": 7.55}, "band_edges_from_the_vacuum_eV": {"r²SCAN+rVV10": {"highest_filled": -8.22, "lowest_empty": -1.87}, "HSE06-D3(BJ)": {"highest_filled": -9.15, "lowest_empty": -1.6}}, "dipole_e_Å": -0.01}, {"state": "the leaving gas", "is": "a molecule of H₂O", "lengths_Å": {"O151–H149": 0.96}, "stiff_vibrations_per_cm": [1637, 3785, 3888], "bonded_neighbours_Å": {"H149": "O151 0.96", "O151": "H149 0.96, H153 0.96"}, "bader_charges_e": {"H149": 0.63, "O151": -1.24}, "homo_lumo_gap_eV": {"r²SCAN+rVV10": 7.19, "HSE06-D3(BJ)": 7.96}}]}, "structures": {"about": "Positions in Å of the reacting groups and the atoms that hold them, with the vacuum along +z. The minima and saddles are r²SCAN+rVV10's. The slab is periodic in its plane, so two bonded atoms may be printed a cell apart.", "the path's start": "Si66 4.17 1.00 12.58; O77 1.52 -1.07 12.89; O78 3.64 0.14 13.87; Si85 2.33 -0.75 14.25; O120 1.38 0.18 15.21; O140 2.90 -2.03 15.05; O148 4.61 -1.39 17.10; H149 4.41 -0.46 17.28; H150 3.87 -1.69 16.54; O151 4.01 1.42 16.51; H152 3.98 1.02 15.63; H153 3.16 1.89 16.55", "saddle 1": "Si66 4.16 1.02 12.52; O77 1.56 -0.87 13.02; O78 3.66 0.18 13.88; Si85 2.46 -0.97 14.48; O120 1.36 -0.19 15.45; O140 2.66 -2.59 14.28; O148 3.61 -1.02 15.94; H149 3.75 0.55 16.35; H150 3.19 -1.48 16.67; O151 3.95 1.45 15.93; H152 3.91 0.84 14.79; H153 3.10 1.96 15.85", "saddle 2": "Si66 4.17 1.03 12.54; O77 1.67 -1.07 13.09; O78 3.63 0.19 13.89; Si85 2.35 -1.06 14.64; O120 1.40 0.06 15.43; O140 1.87 -2.59 15.01; O148 3.72 -1.17 15.74; H149 3.76 0.83 16.67; H150 3.49 -1.78 16.44; O151 3.99 1.57 16.09; H152 3.93 0.69 14.72; H153 3.15 2.06 15.89", "the path's end": "Si66 4.24 1.11 12.52; O77 1.47 -1.34 13.40; O78 3.86 0.25 13.83; Si85 1.77 -1.32 15.01; O120 1.32 0.16 15.56; O140 0.86 -2.33 15.91; O148 3.33 -1.72 15.37; H149 3.61 0.95 17.00; H150 3.34 -2.51 15.93; O151 3.85 1.56 16.29; H152 3.89 0.70 14.70; H153 3.03 2.04 16.04"}, "run_times": ["search for the lowest product with the learned potential PET-MAD and D3(BJ), 2 runs (150 to 153 atoms): 681 to 759 s each on 16 vCPUs (AMD EPYC).", "search for the step's paths with the learned potential PET-MAD and D3(BJ) (153 atoms): 7,933 s on 16 vCPUs (AMD EPYC).", "starts for a second search with the learned potential PET-MAD and D3(BJ) (153 atoms): 474 s on 8 vCPUs (AMD EPYC).", "searches for saddles and their ends with a learned potential, and not DFT (153 atoms): 193 s on one shared H100.", "single points on a second search's paths with the learned potential PET-MAD and D3(BJ) (153 atoms): 349 s on 4 vCPUs (AMD EPYC).", "first guesses at the step's saddles with the learned potential PET-MAD and D3(BJ) (150 atoms): 657 s on 16 vCPUs (AMD EPYC).", "relaxations with a learned potential, and not DFT (150 atoms): 41 s on one shared H100.", "checks of the proposed structures with the learned potential PET-MAD and D3(BJ) (150 atoms): 23 s on 8 vCPUs (AMD EPYC).", "search for adsorbed complexes with the learned potential PET-MAD and D3(BJ), 2 runs (153 atoms): 856 to 1,565 s each on 16 vCPUs (AMD EPYC, Intel Xeon).", "single points of a molecule or a capped cluster in HSE06-D3(BJ), ωB97M-V, r²SCAN+rVV10, in a triple-zeta basis, in PySCF, 8 runs (3 to 18 atoms): 10 to 134 s each on 8 vCPUs (AMD EPYC).", "CCSD(T) of a molecule or a capped cluster in a triple-zeta basis, with MP2 in a quadruple-zeta one, in PySCF, 3 runs (3 to 12 atoms): 6 to 87 s each on 8 vCPUs (AMD EPYC).", "CCSD(T) of a molecule or a capped cluster in a triple-zeta basis, with MP2 in a quadruple-zeta one, in PySCF, 5 runs (15 to 18 atoms): 301 to 672 s each on 16 vCPUs (AMD EPYC, Intel Xeon)."]}